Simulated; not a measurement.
{"formula": "Ca5Pb9MnSi9O33", "space_group": "P-6", "property": "refractive index and optical absorption", "method": {"name": "r²SCAN+U by independent particles, moved to HSE06's gap, without excitons, local fields, phonons or spin–orbit coupling", "program": "dft", "known_error": "We have no test on magnets, and in our tests on 54 other crystals with direct gaps over 1.2 eV, it missed the refractive index measured below the gap by 3% on average."}, "notes": ["In a magnet one shift for all transitions is crude, and those within an ion's own shell, which colour many such crystals, are missing. If p, d or f levels of Pb form a band edge, spin–orbit coupling mixes them, which can brighten a weak or forbidden transition, though not one that parity forbids.", "Spin–orbit coupling, which is left out, narrows the band gap by an estimated 0.11 eV, and may move the onsets by as much.", "The onsets share the error of HSE06's gap. In our tests on 44 magnetic insulators of 3d metals, HSE06 missed the measured gap, mostly an edge of absorption, by 0.7 eV on average, and was usually too wide.", "The remaining notes are on the crystal's structure and ground state.", "In our tests on oxides of divalent Mn or Ni, the gap in r²SCAN with a U was mostly too narrow, by up to 1.8 eV.", "With spin–orbit coupling a gap in r²SCAN+U is usually too narrow, so it needn't be nearer the real one than the gap without.", "r²SCAN+U can choose the wrong magnetic order, or give one to a crystal that really has none."], "caution": "The crystal's structure or ground state is in some doubt; see the notes after the results.", "values": {"refractive_index_at_long_wavelengths": 1.89, "electronic_permittivity": 3.55, "refractive_index_at_589_nm": 1.93, "refractive_index_at_589_nm_by_polarisation": {"across c": 1.92, "along c": 1.93}, "birefringence_at_long_wavelengths": 0.009, "birefringence_at_589_nm": 0.011, "abbe_number": 30, "onset_of_direct_absorption_at_1_per_μm_eV": 4.4, "onset_above_band_gap_eV": 0.89, "onset_of_direct_absorption_at_10_per_μm_eV": 5.09, "direct_absorption_at_589_nm_per_μm": 0, "efficiency_of_an_ideal_solar_cell_0.5_μm_thick_by_direct_absorption_percent": 0.0}, "measured": ["Measured: refractive index 1.945 (ganomalite, at 589 nm, along c).", "Measured: refractive index 1.91 (ganomalite, at 589 nm, in the basal plane)."], "structure": {"cell": {"a": 9.834, "c": 10.154}, "sites": [["Ca", "1a", 0, 0, 0], ["Ca", "2g", 0, 0, 0.3387], ["Ca", "2h", "1/3", "2/3", 0.3217], ["Pb", "3k", 0.4159, 0.07, 0.5], ["Pb", "6l", 0.3984, 0.3324, 0.1768], ["Mn", "1c", "1/3", "2/3", 0], ["Si", "3k", 0.0771, 0.7191, 0.5], ["Si", "6l", 0.0505, 0.3115, 0.1487], ["O", "3j", 0.2921, 0.0352, 0], ["O", "3k", 0.0092, 0.8361, 0.5], ["O", "3k", 0.1914, 0.4609, 0.5], ["O", "6l", 0.02, 0.5974, 0.3746], ["O", "6l", 0.0699, 0.87, 0.1687], ["O", "6l", 0.1805, 0.4932, 0.151], ["O", "6l", 0.3511, 0.0912, 0.2545]], "relaxed_in": "r²SCAN+U (U = 1.7 eV on Mn)", "starting_structure": "a calculated one from the Materials Project"}, "ground_state": {"method": "r²SCAN+U", "program": "dft", "energy_above_hull_meV_per_atom": 0, "magnetic_order": "ferromagnetic", "kind_of_order_is_decided_in_this_method": false}, "notes_on_the_results": {"notes": ["Every transition is moved up by 0.85 eV, which makes the least direct gap 3.54 eV, as in HSE06. The band gap in HSE06 is 3.51 eV, and without a phonon or the flip of a spin nothing is absorbed between the two.", "The transition across r²SCAN+U's least direct gap, at M, is forbidden or nearly so: its Kane energy 2|p|²/m is under 0.01 eV. The first transition at that point whose mean Kane energy is 1 eV or more lies 1.78 eV higher.", "Direct absorption that is under 1 per μm, but can still matter in a thick piece, begins at the least direct gap of 3.54 eV.", "The polarisations' onsets lie close together: their spread, from where one reaches 1 per μm to where all do, is 0.07 eV.", "Up to 11 eV, the mean ε₂, smoothed by 0.1 eV, has a peak of 4.3 at 7.5 eV.", "The remaining notes are on the crystal's structure and ground state.", "The magnetic order is undecided, since the lowest states are too close to rank with confidence. The spins lie 9.8 Å or more apart and hardly couple, so they would be paramagnetic at all but the lowest temperatures.", "The ground state's band edges weren't searched for again with spin–orbit coupling, so its gap with that may be too wide."]}, "run_times": {"this_property": ["HSE06 single point with band energies (57 atoms, 2×2×2 k-mesh, bands at 2 k-points, spin-polarised): 87 s on 32 vCPUs (AMD EPYC).", "r²SCAN+U single point with independent-particle optics (57 atoms, 4×4×4 k-mesh, 422 bands, k·p interpolation between the k-points, spin-polarised): 3.8 min on 16 vCPUs (AMD EPYC).", "r²SCAN+U single point with independent-particle optics (57 atoms, 4×4×4 k-mesh, 1 k-point for the optics, 121 empty bands, spin-polarised): 3.4 min on 16 vCPUs (AMD EPYC).", "Together these used 2.7 vCPU-hours."]}}